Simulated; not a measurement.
{"formula": "AgAuIn2O4", "space_group": "P-6m2", "property": "point defect", "of": {"defect": "Ag on Au's site"}, "method": {"name": "HSE06 supercell at one k-point, with the atoms held where r²SCAN left them after a search in PBEsol, and corrected for its size", "program": "VASP 6.6.1, with our DFT code for the band gap and the permittivities, and pydefect 0.10.1 for the correction", "known_error": "This sort of defect wasn't checked systematically, but donors' levels deeper than 0.1 eV were 0.3 eV from measured ones on average, and anion vacancies' 0.5 eV; those tests had no host whose gap r²SCAN closes."}, "notes": ["Charges from +2 to −2 were calculated, in a supercell of 72 atoms whose images lie 9.9 Å apart. There, at one mean-value k-point, away from Γ, VASP relaxed twelve defect structures with PBEsol, and then, with r²SCAN, the best at each charge that the defect held. A relaxation stops, often at its first step in the second functional, once it is predicted to gain under 4 meV more in the first or 8 meV in the second, and that gain is counted. One that runs out of steps may have up to 50 meV left. The size correction (after Kumagai and Oba) uses a static permittivity of 7.4 to 8.8 by axis, from our DFT code's perturbation theory with r²SCAN. That functional gives this crystal next to no gap, so the permittivity is a rough one, from a coarse k-mesh that avoids the points of high symmetry, and with the response to a field in HSE06.", "VASP then ran HSE06 on two of the defect's structures and on the perfect cell, with the atoms held. Those are the states that were stable in r²SCAN or might become so, with any other spin that lay lowest in PBEsol but that neither of the two could hold, and the hybrid hasn't tested any other charge. The valence-band top is the perfect cell's highest level, moved by r²SCAN's step from its k-point to the true top, and the gap of 0.7 eV is HSE06's by our DFT code. Spin–orbit coupling is left out, and may narrow that gap by up to a few tenths of an eV.", "Where Ag has a partly filled d or f shell, its levels are less sure, since its structures and spins come from semilocal functionals, and a hybrid too can misplace such a shell.", "An electron that might trap itself beside it wasn't sought. Only the nearest neighbours are listed, so longer bonds may be left out.", "The remaining notes are on the crystal's structure and ground state.", "r²SCAN puts Cu's and Ag's filled d levels too high, so such a compound's gap is typically 0.8 to 1.5 eV too narrow, and can close."], "caution": "Some of these results are doubtful; see the notes after them.", "values": {"host_band_gap_eV": 0.73, "stable_charges": [0], "transition_levels": []}, "structure": {"cell": {"a": 3.301, "c": 12.506}, "sites": [["Ag", "1a", 0, 0, 0], ["Au", "1d", "1/3", "2/3", 0.5], ["In", "2i", "2/3", "1/3", 0.2519], ["O", "2g", 0, 0, 0.1667], ["O", "2h", "1/3", "2/3", 0.336]], "relaxed_in": "r²SCAN", "starting_structure": "a calculated one from the Open Quantum Materials Database"}, "ground_state": {"method": "r²SCAN", "program": "our DFT code", "energy_above_hull_meV_per_atom": 19, "magnetic_order": "none"}, "notes_on_the_results": {"notes": ["The defect is neutral at every Fermi level, with no level found in the gap. No positive state was found to be stable in the gap (though the crossing (+1/0) lies only 0.20 eV inside the valence band). No negative state was found to be stable in the gap.", "Counting from the valence-band top, the study from r²SCAN's energies, in the same gap, has no level in the gap.", "At a charge of 0, it has 2 O at 2.10 Å, where Au had 2 O at 2.05 Å.", "In r²SCAN the crystal's bands meet or nearly do, so its step to the valence-band top is rough.", "The remaining notes are on the crystal's structure and ground state.", "Spin–orbit coupling takes the ground state's density of states at the Fermi level from 0.02 to 0.11 per eV per atom."]}, "run_times": {"this_property": ["Our DFT code, r²SCAN single point (8 atoms, 98 k-points): 6 s on 4 vCPUs (AMD EPYC).", "Our DFT code, HSE06 single point with band energies (8 atoms, 192 k-points, bands at 4 k-points): 58 s on 16 vCPUs (AMD EPYC).", "Our DFT code, HSE06 single point (8 atoms, 192 k-points): 23 s on 16 vCPUs (AMD EPYC).", "Our DFT code, r²SCAN single point with band energies (8 atoms, 243 k-points, bands at 4 k-points): 11 s on 4 vCPUs (AMD EPYC).", "Our DFT code, r²SCAN DFPT permittivity and Born charges with their ground state (8 atoms, 98 k-points): 4.7 min on 4 vCPUs (AMD EPYC).", "Our DFT code, HSE06 DFPT permittivity and Born charges with their ground state (8 atoms, 98 k-points): 16 min on 16 vCPUs (AMD EPYC).", "Our DFT code, r²SCAN DFPT Γ-point phonons with their ground state (8 atoms, 98 k-points): 22 min on 4 vCPUs (AMD EPYC).", "pydefect, finite-size charge corrections, 12 runs: 2 to 3 s each on 4 vCPUs, summing to 34 s.", "Its runs, timed or not, include those on the perfect crystal, and the semilocal search for the defect's structures."]}}